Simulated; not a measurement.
{"material": "Au₅Sn on ZnO(000-1)", "family": "contacts to zinc oxide and gallium oxide", "design": {"semiconductor": "ZnO", "face": "(000-1)", "contact": "Au5Sn"}, "name": "Au₅Sn on ZnO(000-1)", "semiconductor": "ZnO", "semiconductor_face": "(000-1)", "contact": "Au5Sn", "contact_structure": "relaxed from COD 1510571", "contact_space_group": "R32", "spin": "none, so any magnetic order is left out", "terminating_element": null, "segregated_element": null, "method": "Periodic cells of alternating semiconductor and contact, each with two interfaces and its own orientation of the contact, which takes the strain. The learned potential PET-MAD chose each cell's endings and arrangement. Our DFT code then relaxed all but the semiconductor's middle in r²SCAN (PAW, 480 eV). A barrier joins r²SCAN's Fermi level to the bulk's HSE06 band edges through the electrostatic potential in that middle, with spin–orbit coupling in the valence edge. It is the named face's, and the interface energy is the mean of that face's and the opposite one's. The interface energy is against the bulk semiconductor and the strained contact, whose strain energy is the learned potential's, at the chemical potentials given, which are in the middle of any range that is left free, and against the pure element for any added atoms. That with no reservoir has each cell at the potentials that favour it least, of those that the two crystals allow. A relaxation has settled once its forces are under 0.12 eV/Å and the next step promises under 0.03 eV, or once they are under 0.35 eV/Å and two steps have gained under 0.03 eV.", "check_against_measurements": {"summary": "This method failed its comparison with measurements on such contacts. Against published electron barriers of 28 contacts on ZnO and β-Ga₂O₃, it was 0.57 eV off (root mean square), and 0.28 eV too low on average. The difference between two contacts was 0.75 eV off, which is worse than the 0.25 eV of predicting none, as it makes barriers vary with the metal far more than measured ones do. Compounds and interface energies are unchecked. That comparison came before the search was made to favour stoichiometric faces, and a rerun of most of its cases was still worse than predicting none. The calculated gaps of ZnO and β-Ga₂O₃ are only 2.50 and 4.19 eV, against a measured 3.35 (as quoted in Allen's thesis, University of Canterbury, 2008) and 4.88 (as quoted by Mock et al., Physical Review B 96, 245205, 2017), so hole barriers are probably too low. So these values are this method's, and aren't known to be a real contact's.", "properties": {}}, "notes": ["on this polar face the barrier is rough, as the potential's slope in the semiconductor's middle is followed in a straight line to the face", "every interface is clean and at 0 K; the search lets the outer 3 to 4 Å of each crystal mix, which for a reactive metal can take up most or all of the contact, as that may be only 11 Å thick", "the search is short and can miss the lowest arrangement, and the barriers have no image lowering or band bending", "the k-mesh is shifted to leave out the zone's centre, so states at a band's very edge aren't sampled; a negative barrier means that the Fermi level lies in the band, and its size is rough", "VASP supplied the band edges' small steps from the k-mesh to the true extrema, and the spin–orbit shift", "in choosing the cells, any more or less O than a stoichiometric face has was priced at whichever end of the semiconductor's range of chemical potentials favours it least", "the search could add or remove outer atoms, so the element that meets the contact needn't be the one that usually ends this face"], "caution": "Some of these results are doubtful; see the notes after them.", "electron_barrier_eV": 0.14, "hole_barrier_eV": 2.36, "hse06_band_gap_eV": 2.5, "interface_energy_J_per_m2": 0.49, "interface_energy_with_no_reservoir_J_per_m2": 0.53, "values_are": "means over the cells", "cells_without_a_result": 0, "barrier_standard_error_eV": 0.19, "barrier_standard_error_is": "from these cells' scatter", "chemical_potentials_against_the_elements_eV": {"Zn": -1.64, "O": -1.64, "Au": -0.02, "Sn": -0.09}, "cells": [{"contact_face": "(01-12)", "contact_strains_percent": [-1.3, -5.2], "area_angstrom2": 54.5, "formula": "Au37O54Sn11Zn54", "electron_barrier_eV": -0.21, "hole_barrier_eV": 2.71, "interface_energy_J_per_m2": 0.53, "rough_electron_barrier_at_the_opposite_face_eV": 0.32, "k_mesh": [6, 4, 1], "largest_force_eV_per_angstrom": 0.079, "relaxation_settled": true, "thickest_mixed_layer_angstrom": 0.0, "contact_atoms": 48, "contact_atoms_over_3.6_angstrom_from_the_semiconductors": 33, "structure_from_the_learned_potential": {"lattice_angstrom": [[4.858, 2.805, 0.0], [-4.858, 8.415, 0.0], [4.467, 0.667, 41.122]], "species": ["Sn", "Sn", "Au", "Au", "Au", "Au", "Au", "Au", "Au", "Au", "Au", "Sn", "O", "Zn", "Zn", "Zn", "Zn", "Zn", "O", "O", "O", "O", "O", "Zn", "Zn", "Zn", "Zn", "Zn", "Zn", "O", "O", "O", "O", "O", "O", "Zn", "Zn", "Zn", "Zn", "Zn", "Zn", "Zn", "O", "O", "O", "O", "O", "O", "Zn", "Zn", "Zn", "Zn", "Zn", "Zn", "O", "O", "O", "O", "O", "O", "Zn", "Zn", "Zn", "Zn", "Zn", "Zn", "O", "O", "O", "O", "O", "O", "Zn", "Zn", "Zn", "Zn", "Zn", "Zn", "O", "O", "O", "O", "O", "O", "Zn", "Zn", "Zn", "Zn", "Zn", "Zn", "O", "O", "O", "O", "O", "O", "Zn", "Zn", "Zn", "Zn", "Zn", "Zn", "O", "O", "O", "O", "O", "O", "Zn", "Zn", "Zn", "Zn", "Zn", "Zn", "O", "O", "O", "O", "O", "O", "Sn", "Sn", "Sn", "Sn", "Au", "Au", "Au", "Au", "Au", "Au", "Au", "Au", "Sn", "Sn", "Au", "Au", "Au", "Au", "Au", "Au", "Au", "Au", "Au", "Au", "Sn", "Sn", "Au", "Au", "Au", "Au", "Au", "Au", "Au", "Au", "Au", "Au"], "cartesian_positions_angstrom": [[-3.457, 3.512, -15.85], [-1.157, -0.572, -15.811], [-0.677, 4.101, -15.701], [1.644, 0.176, -15.977], [0.186, 5.657, -13.351], [0.132, 8.436, -13.044], [-2.258, 9.842, -13.12], [2.588, 4.268, -13.086], [0.171, 2.828, -13.207], [-2.253, 4.32, -13.13], [-4.67, 8.454, -13.299], [-2.26, 7.018, -13.931], [-1.634, 6.589, -10.174], [-1.607, 2.799, -10.801], [1.624, 2.821, -10.834], [-0.004, 5.615, -10.724], [1.629, 8.388, -10.769], [4.863, 2.818, -10.689], [0.001, 3.741, -10.119], [1.63, 6.531, -10.099], [3.235, 3.742, -10.089], [1.629, 0.963, -10.096], [0.033, 9.357, -10.084], [-1.603, 8.476, -10.779], [0.003, 3.739, -8.123], [1.63, 6.545, -8.106], [3.235, 3.748, -8.102], [1.626, 0.953, -8.103], [0.012, 9.353, -8.09], [-1.614, 8.418, -7.517], [-0.008, 5.619, -7.538], [1.639, 8.42, -7.521], [-1.612, 2.811, -7.504], [4.864, 2.814, -7.514], [1.618, 2.818, -7.501], [-1.62, 6.561, -8.15], [-3.233, 5.612, -5.525], [-1.618, 8.414, -5.523], [-1.617, 2.81, -5.516], [-0.003, 5.614, -5.538], [0.003, 0.004, -5.52], [1.619, 2.811, -5.512], [0.003, 9.352, -4.917], [1.623, 0.939, -4.913], [1.617, 6.547, -4.917], [-1.617, 6.547, -4.914], [3.243, 3.745, -4.911], [0.0, 3.749, -4.912], [0.0, 9.35, -2.929], [1.619, 0.935, -2.929], [1.619, 6.545, -2.929], [-1.619, 6.545, -2.929], [3.239, 3.74, -2.929], [0.0, 3.74, -2.929], [-3.239, 5.61, -2.296], [-1.619, 8.415, -2.296], [-1.619, 2.805, -2.296], [0.0, 5.61, -2.296], [0.0, 0.0, -2.296], [1.619, 2.805, -2.296], [-3.239, 5.61, -0.316], [-1.619, 8.415, -0.316], [-1.619, 2.805, -0.316], [0.0, 5.61, -0.316], [0.0, 0.0, -0.316], [1.619, 2.805, -0.316], [0.0, 9.35, 0.316], [1.619, 0.935, 0.316], [1.619, 6.545, 0.316], [-1.619, 6.545, 0.316], [3.239, 3.74, 0.316], [0.0, 3.74, 0.316], [0.0, 9.35, 2.296], [1.619, 0.935, 2.296], [1.619, 6.545, 2.296], [-1.619, 6.545, 2.296], [3.239, 3.74, 2.296], [0.0, 3.74, 2.296], [-3.239, 5.61, 2.929], [-1.619, 8.415, 2.929], [-1.619, 2.805, 2.929], [0.0, 5.61, 2.929], [0.0, 0.0, 2.929], [1.619, 2.805, 2.929], [-3.242, 5.607, 4.897], [-1.633, 8.429, 4.894], [-1.613, 2.78, 4.897], [0.005, 5.59, 4.896], [-0.011, 0.01, 4.9], [1.625, 2.802, 4.903], [-0.006, 9.359, 5.524], [1.604, 0.938, 5.568], [1.63, 6.534, 5.512], [-1.611, 6.552, 5.492], [3.232, 3.73, 5.603], [-0.001, 3.72, 5.554], [-0.006, 9.366, 7.483], [1.658, 6.529, 7.469], [1.58, 0.935, 7.534], [-1.575, 6.581, 7.444], [3.212, 3.71, 7.58], [-0.014, 3.695, 7.517], [-3.209, 5.623, 8.014], [0.024, 5.593, 8.058], [-1.629, 8.44, 8.122], [1.588, 2.786, 8.257], [3.229, 5.588, 8.224], [-0.013, 11.201, 8.239], [-3.057, 5.713, 9.939], [-1.614, 8.427, 10.086], [0.04, 5.621, 10.003], [1.51, 2.774, 10.232], [-0.007, 11.096, 10.21], [3.178, 5.611, 10.204], [-1.508, 6.587, 10.666], [-0.077, 3.805, 10.837], [1.573, 6.678, 10.712], [0.096, 9.186, 10.758], [3.214, 3.692, 10.831], [-3.252, 9.292, 10.877], [0.488, 7.668, 12.428], [3.125, 3.458, 12.997], [-3.308, 8.932, 13.068], [-0.788, 4.528, 12.885], [1.538, 5.357, 14.056], [-0.838, 9.459, 14.167], [-2.767, 6.445, 14.137], [-0.113, 2.367, 14.413], [-0.321, 6.629, 15.652], [2.212, 2.254, 16.028], [-2.121, 4.346, 15.872], [0.251, 0.089, 16.069], [-0.671, 8.89, 17.222], [1.679, 4.794, 17.078], [-2.688, 6.803, 17.231], [-0.336, 2.623, 17.31], [1.577, 0.865, 18.626], [-0.832, 5.132, 18.546], [3.554, 2.958, 18.645], [1.175, 7.194, 18.595], [0.67, 9.672, 19.941], [3.079, 5.482, 19.883], [1.016, 3.42, 19.97], [-1.376, 7.579, 20.002], [0.098, 0.959, 21.269], [-2.282, 5.102, 21.327], [2.908, 1.674, 21.276], [0.514, 5.877, 21.283], [2.387, 4.259, 22.608], [0.008, 8.359, 22.604], [-0.437, 3.497, 22.753], [-2.812, 7.652, 22.631], [1.45, 1.722, 24.045], [-0.844, 6.014, 24.181], [1.958, 6.695, 24.259], [4.221, 2.485, 23.906]]}, "structure_relaxed_in_r2scan": {"lattice_angstrom": [[4.858, 2.805, 0.0], [-4.858, 8.415, 0.0], [4.565, 0.65, 41.396]], "species": ["Sn", "Sn", "Au", "Au", "Au", "Au", "Au", "Au", "Au", "Au", "Au", "Sn", "O", "Zn", "Zn", "Zn", "Zn", "Zn", "O", "O", "O", "O", "O", "Zn", "Zn", "Zn", "Zn", "Zn", "Zn", "O", "O", "O", "O", "O", "O", "Zn", "Zn", "Zn", "Zn", "Zn", "Zn", "Zn", "O", "O", "O", "O", "O", "O", "Zn", "Zn", "Zn", "Zn", "Zn", "Zn", "O", "O", "O", "O", "O", "O", "Zn", "Zn", "Zn", "Zn", "Zn", "Zn", "O", "O", "O", "O", "O", "O", "Zn", "Zn", "Zn", "Zn", "Zn", "Zn", "O", "O", "O", "O", "O", "O", "Zn", "Zn", "Zn", "Zn", "Zn", "Zn", "O", "O", "O", "O", "O", "O", "Zn", "Zn", "Zn", "Zn", "Zn", "Zn", "O", "O", "O", "O", "O", "O", "Zn", "Zn", "Zn", "Zn", "Zn", "Zn", "O", "O", "O", "O", "O", "O", "Sn", "Sn", "Sn", "Sn", "Au", "Au", "Au", "Au", "Au", "Au", "Au", "Au", "Sn", "Sn", "Au", "Au", "Au", "Au", "Au", "Au", "Au", "Au", "Au", "Au", "Sn", "Sn", "Au", "Au", "Au", "Au", "Au", "Au", "Au", "Au", "Au", "Au"], "cartesian_positions_angstrom": [[-3.54, 3.543, -15.856], [-1.277, -0.35, -15.74], [-0.716, 4.08, -15.697], [1.598, 0.364, -15.99], [0.194, 5.593, -13.368], [0.104, 8.372, -13.044], [-2.242, 9.817, -13.097], [2.6, 4.222, -13.09], [0.168, 2.788, -13.161], [-2.264, 4.294, -13.117], [-4.643, 8.416, -13.304], [-2.272, 6.999, -13.989], [-1.626, 6.585, -10.194], [-1.593, 2.795, -10.844], [1.628, 2.818, -10.863], [0.007, 5.602, -10.761], [1.643, 8.361, -10.794], [4.876, 2.816, -10.709], [0.006, 3.734, -10.115], [1.639, 6.51, -10.096], [3.243, 3.737, -10.104], [1.638, 0.961, -10.092], [0.054, 9.345, -10.097], [-1.599, 8.483, -10.798], [0.006, 3.733, -8.144], [1.637, 6.534, -8.126], [3.238, 3.743, -8.134], [1.632, 0.95, -8.122], [0.021, 9.345, -8.12], [-1.607, 8.411, -7.514], [-0.007, 5.615, -7.529], [1.647, 8.413, -7.516], [-1.606, 2.802, -7.494], [4.867, 2.806, -7.51], [1.624, 2.814, -7.491], [-1.615, 6.557, -8.187], [-3.226, 5.61, -5.538], [-1.611, 8.412, -5.536], [-1.612, 2.807, -5.524], [0.001, 5.614, -5.55], [0.007, 0.001, -5.534], [1.624, 2.81, -5.521], [0.009, 9.349, -4.907], [1.628, 0.935, -4.904], [1.62, 6.545, -4.907], [-1.612, 6.546, -4.903], [3.249, 3.741, -4.899], [0.005, 3.749, -4.901], [0.0, 9.35, -2.929], [1.619, 0.935, -2.929], [1.619, 6.545, -2.929], [-1.619, 6.545, -2.929], [3.239, 3.74, -2.929], [0.0, 3.74, -2.929], [-3.239, 5.61, -2.296], [-1.619, 8.415, -2.296], [-1.619, 2.805, -2.296], [0.0, 5.61, -2.296], [0.0, 0.0, -2.296], [1.619, 2.805, -2.296], [-3.239, 5.61, -0.316], [-1.619, 8.415, -0.316], [-1.619, 2.805, -0.316], [0.0, 5.61, -0.316], [0.0, 0.0, -0.316], [1.619, 2.805, -0.316], [0.0, 9.35, 0.316], [1.619, 0.935, 0.316], [1.619, 6.545, 0.316], [-1.619, 6.545, 0.316], [3.239, 3.74, 0.316], [0.0, 3.74, 0.316], [0.0, 9.35, 2.296], [1.619, 0.935, 2.296], [1.619, 6.545, 2.296], [-1.619, 6.545, 2.296], [3.239, 3.74, 2.296], [0.0, 3.74, 2.296], [-3.239, 5.61, 2.929], [-1.619, 8.415, 2.929], [-1.619, 2.805, 2.929], [0.0, 5.61, 2.929], [0.0, 0.0, 2.929], [1.619, 2.805, 2.929], [-3.235, 5.611, 4.895], [-1.623, 8.434, 4.898], [-1.608, 2.783, 4.898], [0.017, 5.591, 4.897], [-0.01, 0.014, 4.894], [1.632, 2.808, 4.897], [0.006, 9.366, 5.512], [1.605, 0.944, 5.544], [1.638, 6.538, 5.505], [-1.602, 6.552, 5.472], [3.235, 3.731, 5.594], [0.007, 3.717, 5.543], [0.026, 9.389, 7.476], [1.663, 6.546, 7.469], [1.568, 0.948, 7.508], [-1.562, 6.569, 7.427], [3.216, 3.711, 7.576], [0.002, 3.682, 7.51], [-3.195, 5.635, 8.012], [0.036, 5.581, 8.021], [-1.622, 8.452, 8.02], [1.603, 2.779, 8.26], [3.235, 5.589, 8.195], [-0.008, 11.218, 8.24], [-3.033, 5.722, 9.959], [-1.614, 8.462, 9.954], [0.062, 5.579, 9.966], [1.536, 2.741, 10.244], [-0.016, 11.137, 10.23], [3.154, 5.628, 10.172], [-1.454, 6.632, 10.578], [-0.064, 3.772, 10.792], [1.555, 6.683, 10.648], [0.08, 9.212, 10.672], [3.202, 3.725, 10.85], [-3.209, 9.251, 10.866], [0.215, 7.639, 12.277], [2.997, 3.662, 13.015], [-2.942, 8.703, 13.005], [-0.691, 4.231, 12.919], [1.416, 5.64, 13.991], [-0.641, 9.817, 14.137], [-2.696, 6.101, 13.829], [0.269, 2.042, 14.234], [-0.661, 6.021, 15.93], [2.131, 2.089, 16.339], [-3.006, 4.542, 16.134], [0.017, 0.243, 16.408], [-0.562, 8.687, 16.843], [1.737, 4.707, 17.317], [-2.754, 6.999, 17.654], [-0.579, 3.117, 16.653], [1.058, 1.001, 18.922], [-0.83, 5.132, 18.815], [3.488, 2.332, 18.804], [1.254, 7.145, 18.937], [0.771, 9.676, 20.285], [3.448, 5.245, 19.508], [1.224, 3.581, 20.158], [-1.344, 7.734, 20.036], [0.096, 1.124, 21.587], [-2.197, 5.124, 21.454], [3.007, 1.688, 21.548], [0.592, 5.969, 21.49], [2.396, 4.419, 22.889], [0.081, 8.344, 22.895], [-0.415, 3.635, 22.93], [-2.722, 7.618, 22.763], [1.437, 1.742, 24.142], [-0.816, 6.11, 24.507], [2.009, 6.787, 24.707], [4.198, 2.508, 24.078]]}}, {"contact_face": "(0001)", "contact_strains_percent": [-3.5, -3.5], "area_angstrom2": 63.6, "formula": "Au49O63Sn14Zn63", "electron_barrier_eV": 0.17, "hole_barrier_eV": 2.33, "interface_energy_J_per_m2": 0.44, "rough_electron_barrier_at_the_opposite_face_eV": -0.07, "k_mesh": [4, 4, 1], "largest_force_eV_per_angstrom": 0.049, "relaxation_settled": true, "thickest_mixed_layer_angstrom": 0.0, "contact_atoms": 63, "contact_atoms_over_3.6_angstrom_from_the_semiconductors": 47, "structure_from_the_learned_potential": {"lattice_angstrom": [[-8.097, -2.805, 0.0], [-1.619, -8.415, 0.0], [2.043, -3.318, 43.059]], "species": ["Au", "Au", "Au", "Au", "Au", "Au", "Au", "Au", "Au", "Sn", "Sn", "Sn", "Au", "Au", "Au", "Au", "Au", "Au", "Zn", "Zn", "Zn", "Zn", "Zn", "Zn", "O", "O", "O", "O", "O", "O", "O", "Zn", "Zn", "Zn", "Zn", "Zn", "Zn", "Zn", "Zn", "O", "O", "O", "O", "O", "O", "O", "Zn", "Zn", "Zn", "Zn", "Zn", "Zn", "Zn", "O", "O", "O", "O", "O", "O", "O", "Zn", "Zn", "Zn", "Zn", "Zn", "Zn", "Zn", "O", "O", "O", "O", "O", "O", "O", "Zn", "Zn", "Zn", "Zn", "Zn", "Zn", "Zn", "O", "O", "O", "O", "O", "O", "O", "Zn", "Zn", "Zn", "Zn", "Zn", "Zn", "Zn", "O", "O", "O", "O", "O", "O", "O", "Zn", "Zn", "Zn", "Zn", "Zn", "Zn", "Zn", "O", "O", "O", "O", "O", "O", "O", "Zn", "Zn", "Zn", "Zn", "Zn", "Zn", "Zn", "O", "O", "O", "O", "O", "O", "O", "Zn", "Zn", "Zn", "Zn", "Zn", "Zn", "Zn", "O", "O", "O", "O", "O", "O", "O", "Sn", "Sn", "Sn", "Sn", "Au", "Au", "Au", "Au", "Au", "Sn", "Au", "Au", "Au", "Au", "Au", "Au", "Au", "Au", "Au", "Au", "Au", "Sn", "Sn", "Sn", "Au", "Au", "Au", "Au", "Au", "Au", "Au", "Au", "Au", "Au", "Au", "Au", "Au", "Au", "Au", "Sn", "Sn", "Sn", "Au", "Au", "Au"], "cartesian_positions_angstrom": [[-6.44, -7.018, -16.154], [-8.044, -2.327, -16.182], [-3.209, -3.274, -16.204], [-3.712, -6.068, -16.159], [-5.336, -1.394, -16.082], [-9.128, -7.922, -15.986], [-5.892, -4.195, -16.064], [-8.576, -5.143, -16.059], [-2.633, -0.442, -16.052], [-5.444, -6.029, -13.741], [-8.703, -9.737, -13.703], [-2.171, -2.224, -13.755], [-4.74, -3.071, -13.394], [-3.266, -8.062, -13.055], [-2.839, -5.23, -13.288], [-6.116, -8.66, -13.119], [-8.331, -6.807, -12.933], [-7.344, -4.096, -13.045], [-1.646, -8.405, -10.771], [-4.852, -2.796, -10.818], [-8.041, -8.375, -10.769], [-4.84, -8.405, -10.763], [-3.242, -5.606, -10.74], [-6.55, -5.57, -10.753], [-8.098, -10.258, -10.184], [-4.885, -4.673, -10.164], [-3.24, -7.462, -10.072], [-6.438, -7.432, -10.09], [-3.21, -1.886, -10.163], [-1.608, -4.717, -10.068], [-8.129, -4.639, -10.038], [-1.577, -2.86, -10.668], [-8.095, -10.272, -8.163], [-3.239, -7.473, -8.083], [-4.864, -4.669, -8.149], [-6.464, -7.466, -8.095], [-3.237, -1.87, -8.142], [-8.098, -4.657, -8.05], [-1.616, -4.686, -8.072], [-1.628, -2.804, -7.512], [-8.081, -8.417, -7.518], [-4.862, -2.798, -7.555], [-6.469, -5.598, -7.506], [-4.854, -8.426, -7.517], [-1.603, -8.387, -7.507], [-3.256, -5.597, -7.511], [-8.09, -8.417, -5.521], [-6.473, -5.604, -5.512], [-4.859, -2.802, -5.55], [-4.858, -8.419, -5.52], [-3.246, -5.604, -5.516], [-1.625, -2.804, -5.514], [0.006, 0.011, -5.512], [-1.616, -4.677, -4.918], [-8.099, -4.669, -4.918], [-8.088, -10.283, -4.914], [-6.473, -7.475, -4.916], [-4.859, -4.662, -4.915], [-3.245, -1.871, -4.917], [-3.24, -7.476, -4.916], [-1.619, -4.675, -2.929], [-8.097, -4.675, -2.929], [-8.097, -10.284, -2.929], [-6.478, -7.48, -2.929], [-4.858, -4.675, -2.929], [-3.239, -1.87, -2.929], [-3.239, -7.48, -2.929], [-8.097, -8.415, -2.296], [-6.478, -5.61, -2.296], [-4.858, -2.805, -2.296], [-4.858, -8.415, -2.296], [-3.239, -5.61, -2.296], [-1.619, -2.805, -2.296], [0.0, 0.0, -2.296], [-8.097, -8.415, -0.316], [-6.478, -5.61, -0.316], [-4.858, -2.805, -0.316], [-4.858, -8.415, -0.316], [-3.239, -5.61, -0.316], [-1.619, -2.805, -0.316], [0.0, 0.0, -0.316], [-1.619, -4.675, 0.316], [-8.097, -4.675, 0.316], [-8.097, -10.284, 0.316], [-6.478, -7.48, 0.316], [-4.858, -4.675, 0.316], [-3.239, -1.87, 0.316], [-3.239, -7.48, 0.316], [-1.619, -4.675, 2.296], [-8.097, -4.675, 2.296], [-8.097, -10.284, 2.296], [-6.478, -7.48, 2.296], [-4.858, -4.675, 2.296], [-3.239, -1.87, 2.296], [-3.239, -7.48, 2.296], [-8.097, -8.415, 2.929], [-6.478, -5.61, 2.929], [-4.858, -2.805, 2.929], [-4.858, -8.415, 2.929], [-3.239, -5.61, 2.929], [-1.619, -2.805, 2.929], [0.0, 0.0, 2.929], [-8.118, -8.424, 4.902], [-6.475, -5.601, 4.895], [-4.877, -2.816, 4.9], [-4.863, -8.421, 4.909], [-3.231, -5.589, 4.903], [-1.599, -2.829, 4.905], [0.009, -0.014, 4.897], [-1.616, -4.682, 5.599], [-8.09, -4.678, 5.567], [-8.103, -10.287, 5.564], [-6.498, -7.472, 5.503], [-4.86, -4.68, 5.565], [-3.238, -1.897, 5.484], [-3.226, -7.472, 5.487], [-3.199, -7.448, 7.438], [-4.856, -4.697, 7.538], [-8.105, -10.269, 7.538], [-8.098, -4.687, 7.541], [-3.234, -1.956, 7.438], [-6.532, -7.444, 7.457], [-1.602, -4.692, 7.6], [-4.863, -8.423, 7.86], [-4.875, -2.815, 8.151], [-1.618, -2.799, 8.171], [-8.051, -8.42, 8.228], [-3.249, -5.635, 8.193], [-6.476, -5.614, 8.228], [-0.016, -0.001, 8.18], [-4.872, -8.542, 9.734], [-4.866, -2.718, 10.113], [-0.124, -0.032, 10.128], [-3.169, -5.659, 10.191], [-6.414, -5.64, 10.199], [-1.708, -2.866, 10.188], [-8.033, -8.334, 10.247], [-6.264, -7.523, 10.804], [-3.258, -1.805, 10.66], [-1.594, -4.702, 10.68], [-8.201, -10.293, 10.788], [-4.808, -4.6, 10.833], [-3.42, -7.567, 10.75], [-8.081, -4.726, 10.827], [-4.467, -4.185, 12.898], [-4.836, -7.926, 12.465], [-8.565, -10.329, 12.89], [-8.175, -4.682, 12.958], [-8.08, -7.904, 14.035], [-2.794, -6.211, 13.817], [-6.028, -9.976, 13.978], [-6.074, -5.934, 14.137], [-2.103, -3.271, 14.069], [-2.291, -7.944, 15.968], [-6.613, -4.138, 16.391], [-3.909, -3.232, 16.405], [-4.985, -8.839, 16.415], [-7.138, -6.974, 16.589], [-7.687, -9.802, 16.481], [-4.427, -6.052, 16.436], [-1.736, -5.079, 16.481], [-1.202, -2.253, 16.606], [-7.675, -5.625, 19.171], [-2.758, -6.646, 18.809], [-4.384, -1.872, 19.112], [-8.188, -8.436, 19.11], [-1.712, -0.958, 19.207], [-4.952, -4.689, 18.979], [-7.075, -2.824, 19.115], [-2.286, -3.8, 19.157], [-5.486, -7.482, 19.15], [-2.17, -7.974, 21.681], [-3.784, -3.315, 21.733], [-7.016, -7.047, 21.768], [-7.561, -9.865, 21.708], [-1.089, -2.388, 21.743], [-4.319, -6.117, 21.587], [-6.496, -4.251, 21.672], [-1.639, -5.193, 21.671], [-4.882, -8.919, 21.743], [-8.192, -8.301, 24.216], [-1.711, -0.815, 24.226], [-4.946, -4.566, 24.168], [-7.098, -2.693, 24.323], [-2.251, -3.631, 24.404], [-5.483, -7.367, 24.399], [-7.652, -5.495, 24.366], [-2.797, -6.427, 24.282], [-4.418, -1.758, 24.408]]}, "structure_relaxed_in_r2scan": {"lattice_angstrom": [[-8.097, -2.805, 0.0], [-1.619, -8.415, 0.0], [1.831, -3.105, 43.254]], "species": ["Au", "Au", "Au", "Au", "Au", "Au", "Au", "Au", "Au", "Sn", "Sn", "Sn", "Au", "Au", "Au", "Au", "Au", "Au", "Zn", "Zn", "Zn", "Zn", "Zn", "Zn", "O", "O", "O", "O", "O", "O", "O", "Zn", "Zn", "Zn", "Zn", "Zn", "Zn", "Zn", "Zn", "O", "O", "O", "O", "O", "O", "O", "Zn", "Zn", "Zn", "Zn", "Zn", "Zn", "Zn", "O", "O", "O", "O", "O", "O", "O", "Zn", "Zn", "Zn", "Zn", "Zn", "Zn", "Zn", "O", "O", "O", "O", "O", "O", "O", "Zn", "Zn", "Zn", "Zn", "Zn", "Zn", "Zn", "O", "O", "O", "O", "O", "O", "O", "Zn", "Zn", "Zn", "Zn", "Zn", "Zn", "Zn", "O", "O", "O", "O", "O", "O", "O", "Zn", "Zn", "Zn", "Zn", "Zn", "Zn", "Zn", "O", "O", "O", "O", "O", "O", "O", "Zn", "Zn", "Zn", "Zn", "Zn", "Zn", "Zn", "O", "O", "O", "O", "O", "O", "O", "Zn", "Zn", "Zn", "Zn", "Zn", "Zn", "Zn", "O", "O", "O", "O", "O", "O", "O", "Sn", "Sn", "Sn", "Sn", "Au", "Au", "Au", "Au", "Au", "Sn", "Au", "Au", "Au", "Au", "Au", "Au", "Au", "Au", "Au", "Au", "Au", "Sn", "Sn", "Sn", "Au", "Au", "Au", "Au", "Au", "Au", "Au", "Au", "Au", "Au", "Au", "Au", "Au", "Au", "Au", "Sn", "Sn", "Sn", "Au", "Au", "Au"], "cartesian_positions_angstrom": [[-6.484, -6.983, -16.087], [-8.065, -2.27, -16.257], [-3.264, -3.247, -16.405], [-3.769, -6.042, -16.21], [-5.341, -1.36, -15.997], [-9.166, -7.869, -16.003], [-5.929, -4.162, -15.924], [-8.629, -5.112, -16.02], [-2.63, -0.394, -15.937], [-5.432, -6.08, -13.651], [-8.77, -9.773, -13.74], [-2.197, -2.191, -13.722], [-4.717, -3.098, -13.459], [-3.331, -8.031, -12.996], [-2.81, -5.212, -13.319], [-6.274, -8.716, -13.002], [-8.341, -6.74, -12.89], [-7.32, -4.073, -13.005], [-1.66, -8.416, -10.797], [-4.85, -2.792, -10.869], [-8.015, -8.38, -10.806], [-4.819, -8.408, -10.773], [-3.236, -5.62, -10.753], [-6.549, -5.585, -10.787], [-8.096, -10.269, -10.197], [-4.879, -4.672, -10.189], [-3.23, -7.458, -10.043], [-6.418, -7.436, -10.072], [-3.2, -1.904, -10.177], [-1.601, -4.734, -10.087], [-8.123, -4.653, -10.038], [-1.564, -2.872, -10.724], [-8.093, -10.276, -8.198], [-3.234, -7.476, -8.078], [-4.865, -4.671, -8.188], [-6.458, -7.471, -8.106], [-3.23, -1.88, -8.176], [-8.094, -4.663, -8.072], [-1.611, -4.691, -8.108], [-1.624, -2.813, -7.507], [-8.08, -8.424, -7.513], [-4.859, -2.802, -7.556], [-6.461, -5.598, -7.497], [-4.85, -8.441, -7.503], [-1.594, -8.392, -7.495], [-3.256, -5.591, -7.506], [-8.089, -8.42, -5.533], [-6.468, -5.604, -5.52], [-4.857, -2.803, -5.569], [-4.855, -8.425, -5.524], [-3.245, -5.601, -5.526], [-1.623, -2.808, -5.526], [0.013, 0.01, -5.518], [-1.613, -4.68, -4.909], [-8.098, -4.673, -4.91], [-8.082, -10.285, -4.905], [-6.472, -7.478, -4.908], [-4.856, -4.661, -4.905], [-3.243, -1.879, -4.908], [-3.238, -7.476, -4.91], [-1.619, -4.675, -2.929], [-8.097, -4.675, -2.929], [-8.097, -10.284, -2.929], [-6.478, -7.48, -2.929], [-4.858, -4.675, -2.929], [-3.239, -1.87, -2.929], [-3.239, -7.48, -2.929], [-8.097, -8.415, -2.296], [-6.478, -5.61, -2.296], [-4.858, -2.805, -2.296], [-4.858, -8.415, -2.296], [-3.239, -5.61, -2.296], [-1.619, -2.805, -2.296], [0.0, 0.0, -2.296], [-8.097, -8.415, -0.316], [-6.478, -5.61, -0.316], [-4.858, -2.805, -0.316], [-4.858, -8.415, -0.316], [-3.239, -5.61, -0.316], [-1.619, -2.805, -0.316], [0.0, 0.0, -0.316], [-1.619, -4.675, 0.316], [-8.097, -4.675, 0.316], [-8.097, -10.284, 0.316], [-6.478, -7.48, 0.316], [-4.858, -4.675, 0.316], [-3.239, -1.87, 0.316], [-3.239, -7.48, 0.316], [-1.619, -4.675, 2.296], [-8.097, -4.675, 2.296], [-8.097, -10.284, 2.296], [-6.478, -7.48, 2.296], [-4.858, -4.675, 2.296], [-3.239, -1.87, 2.296], [-3.239, -7.48, 2.296], [-8.097, -8.415, 2.929], [-6.478, -5.61, 2.929], [-4.858, -2.805, 2.929], [-4.858, -8.415, 2.929], [-3.239, -5.61, 2.929], [-1.619, -2.805, 2.929], [0.0, 0.0, 2.929], [-8.126, -8.416, 4.907], [-6.474, -5.586, 4.896], [-4.879, -2.81, 4.9], [-4.864, -8.41, 4.917], [-3.231, -5.571, 4.906], [-1.594, -2.822, 4.909], [0.015, -0.008, 4.9], [-1.618, -4.671, 5.601], [-8.09, -4.671, 5.564], [-8.099, -10.28, 5.559], [-6.505, -7.458, 5.477], [-4.862, -4.669, 5.566], [-3.238, -1.894, 5.463], [-3.219, -7.459, 5.458], [-3.179, -7.423, 7.41], [-4.86, -4.67, 7.55], [-8.098, -10.252, 7.542], [-8.095, -4.674, 7.549], [-3.241, -1.946, 7.419], [-6.548, -7.408, 7.435], [-1.612, -4.663, 7.62], [-4.864, -8.402, 7.759], [-4.865, -2.789, 8.17], [-1.631, -2.763, 8.166], [-8.056, -8.398, 8.193], [-3.256, -5.622, 8.171], [-6.471, -5.597, 8.229], [-0.012, 0.015, 8.156], [-4.864, -8.442, 9.619], [-4.855, -2.664, 10.145], [-0.118, -0.016, 10.113], [-3.173, -5.657, 10.185], [-6.392, -5.617, 10.223], [-1.722, -2.796, 10.201], [-8.058, -8.296, 10.223], [-6.279, -7.534, 10.733], [-3.259, -1.667, 10.674], [-1.618, -4.649, 10.607], [-8.205, -10.248, 10.758], [-4.783, -4.551, 10.832], [-3.425, -7.557, 10.686], [-8.075, -4.71, 10.792], [-4.333, -4.278, 12.909], [-4.9, -8.185, 12.339], [-8.581, -10.35, 12.861], [-8.148, -4.687, 12.946], [-8.106, -7.961, 14.158], [-2.724, -6.299, 13.819], [-6.163, -10.124, 14.013], [-6.048, -6.039, 13.974], [-2.061, -3.225, 14.123], [-2.25, -7.917, 16.052], [-6.575, -4.093, 16.24], [-3.862, -3.181, 16.438], [-4.989, -8.804, 16.29], [-7.066, -6.906, 16.624], [-7.684, -9.756, 16.583], [-4.367, -6.017, 16.232], [-1.668, -4.953, 16.584], [-1.171, -2.177, 16.625], [-7.741, -5.576, 19.19], [-2.792, -6.675, 18.618], [-4.404, -1.82, 19.176], [-8.215, -8.37, 19.173], [-1.768, -0.934, 19.226], [-4.994, -4.679, 18.663], [-7.048, -2.793, 19.19], [-2.384, -3.801, 19.368], [-5.546, -7.408, 19.279], [-2.175, -8.125, 21.666], [-3.775, -3.431, 21.879], [-6.991, -7.159, 21.93], [-7.571, -10.0, 21.855], [-1.088, -2.505, 21.852], [-4.306, -6.205, 21.528], [-6.47, -4.39, 21.579], [-1.605, -5.333, 21.636], [-4.896, -9.033, 21.751], [-8.118, -8.337, 24.291], [-1.754, -0.787, 24.233], [-5.033, -4.646, 24.15], [-7.118, -2.721, 24.532], [-2.253, -3.712, 24.81], [-5.449, -7.366, 24.812], [-7.734, -5.52, 24.393], [-2.782, -6.401, 24.044], [-4.354, -1.856, 24.451]]}}, {"contact_face": "(0001)", "contact_strains_percent": [-3.5, -3.5], "area_angstrom2": 63.6, "formula": "Au49O63Sn13Zn63", "electron_barrier_eV": 0.46, "hole_barrier_eV": 2.04, "interface_energy_J_per_m2": 0.49, "rough_electron_barrier_at_the_opposite_face_eV": -0.18, "k_mesh": [4, 4, 1], "largest_force_eV_per_angstrom": 0.052, "relaxation_settled": true, "thickest_mixed_layer_angstrom": 0.0, "contact_atoms": 62, "contact_atoms_over_3.6_angstrom_from_the_semiconductors": 45, "structure_from_the_learned_potential": {"lattice_angstrom": [[6.478, 5.61, 0.0], [-8.097, 2.805, 0.0], [-1.968, 2.072, 42.467]], "species": ["Au", "Au", "Au", "Au", "Au", "Au", "Au", "Au", "Au", "Sn", "Sn", "Sn", "Au", "Au", "Au", "Au", "Au", "Au", "Zn", "Zn", "Zn", "Zn", "Zn", "Zn", "O", "O", "O", "O", "Zn", "O", "O", "O", "Zn", "Zn", "Zn", "Zn", "Zn", "Zn", "Zn", "O", "O", "O", "O", "O", "O", "O", "Zn", "Zn", "Zn", "Zn", "Zn", "Zn", "Zn", "O", "O", "O", "O", "O", "O", "O", "Zn", "Zn", "Zn", "Zn", "Zn", "Zn", "Zn", "O", "O", "O", "O", "O", "O", "O", "Zn", "Zn", "Zn", "Zn", "Zn", "Zn", "Zn", "O", "O", "O", "O", "O", "O", "O", "Zn", "Zn", "Zn", "Zn", "Zn", "Zn", "Zn", "O", "O", "O", "O", "O", "O", "O", "Zn", "Zn", "Zn", "Zn", "Zn", "Zn", "Zn", "O", "O", "O", "O", "O", "O", "O", "Zn", "Zn", "Zn", "Zn", "Zn", "Zn", "Zn", "O", "O", "O", "O", "O", "O", "O", "Zn", "Zn", "Zn", "Zn", "Zn", "Zn", "Zn", "O", "O", "O", "O", "O", "O", "O", "Sn", "Sn", "Sn", "Sn", "Au", "Au", "Au", "Au", "Au", "Au", "Au", "Au", "Au", "Au", "Au", "Au", "Au", "Au", "Au", "Au", "Sn", "Sn", "Sn", "Au", "Au", "Au", "Au", "Au", "Au", "Au", "Au", "Au", "Au", "Au", "Au", "Au", "Au", "Au", "Sn", "Sn", "Sn", "Au", "Au", "Au"], "cartesian_positions_angstrom": [[-0.952, 8.13, -16.164], [0.122, 2.563, -16.131], [-5.267, 4.415, -16.165], [-2.598, 3.465, -16.076], [-3.129, 6.297, -16.081], [-0.398, 5.343, -16.155], [2.27, 4.399, -16.014], [1.73, 7.215, -16.074], [4.468, 6.272, -15.996], [-6.876, 4.138, -13.776], [-1.994, 5.101, -13.748], [2.837, 5.978, -13.648], [-4.344, 3.105, -13.336], [-2.514, 8.052, -13.21], [0.866, 4.013, -13.091], [-1.553, 2.439, -13.31], [0.074, 6.786, -13.177], [-4.5, 5.952, -13.05], [-4.859, 2.817, -10.807], [1.62, 2.858, -10.792], [-1.618, 8.384, -10.776], [0.02, 5.606, -10.799], [-1.609, 2.812, -10.756], [-3.275, 5.628, -10.712], [-6.49, 3.771, -10.194], [-3.235, 3.749, -10.131], [-1.62, 6.516, -10.123], [-0.009, 3.761, -10.089], [3.268, 5.612, -10.544], [1.631, 6.565, -10.121], [-1.587, 0.948, -10.082], [3.217, 3.749, -10.025], [-6.48, 3.753, -8.17], [-3.237, 3.744, -8.128], [-0.002, 3.752, -8.101], [-1.615, 6.541, -8.121], [1.61, 6.564, -8.105], [-1.598, 0.95, -8.076], [3.23, 3.735, -8.03], [3.239, 5.63, -7.519], [-4.868, 2.827, -7.538], [-1.599, 8.414, -7.53], [1.603, 2.794, -7.506], [-3.228, 5.61, -7.51], [-1.623, 2.82, -7.509], [0.006, 5.62, -7.512], [-4.862, 2.814, -5.538], [-3.233, 5.61, -5.513], [-1.623, 2.811, -5.514], [0.002, 5.614, -5.517], [0.008, -0.0, -5.53], [1.612, 2.8, -5.511], [3.238, 5.619, -5.516], [-6.477, 3.739, -4.914], [3.237, 3.744, -4.923], [-3.244, 3.742, -4.915], [-1.616, 6.549, -4.915], [-1.612, 0.938, -4.922], [-0.003, 3.745, -4.914], [1.62, 6.556, -4.92], [-6.478, 3.74, -2.929], [3.239, 3.74, -2.929], [-3.239, 3.74, -2.929], [-1.619, 6.545, -2.929], [-1.619, 0.935, -2.929], [0.0, 3.74, -2.929], [1.619, 6.545, -2.929], [-4.858, 2.805, -2.296], [-3.239, 5.61, -2.296], [-1.619, 2.805, -2.296], [0.0, 5.61, -2.296], [0.0, 0.0, -2.296], [1.619, 2.805, -2.296], [3.239, 5.61, -2.296], [-4.858, 2.805, -0.316], [-3.239, 5.61, -0.316], [-1.619, 2.805, -0.316], [0.0, 5.61, -0.316], [0.0, 0.0, -0.316], [1.619, 2.805, -0.316], [3.239, 5.61, -0.316], [-6.478, 3.74, 0.316], [3.239, 3.74, 0.316], [-3.239, 3.74, 0.316], [-1.619, 6.545, 0.316], [-1.619, 0.935, 0.316], [0.0, 3.74, 0.316], [1.619, 6.545, 0.316], [-6.478, 3.74, 2.296], [3.239, 3.74, 2.296], [-3.239, 3.74, 2.296], [-1.619, 6.545, 2.296], [-1.619, 0.935, 2.296], [0.0, 3.74, 2.296], [1.619, 6.545, 2.296], [-4.858, 2.805, 2.929], [-3.239, 5.61, 2.929], [-1.619, 2.805, 2.929], [0.0, 5.61, 2.929], [0.0, 0.0, 2.929], [1.619, 2.805, 2.929], [3.239, 5.61, 2.929], [-4.858, 2.796, 4.897], [-3.247, 5.604, 4.897], [-1.622, 2.805, 4.91], [0.007, 5.613, 4.902], [-0.006, -0.005, 4.905], [1.624, 2.801, 4.904], [3.229, 5.606, 4.902], [-6.473, 3.732, 5.529], [3.242, 3.741, 5.551], [-3.25, 3.74, 5.546], [-1.625, 6.533, 5.525], [-1.629, 0.928, 5.526], [0.005, 3.743, 5.521], [1.622, 6.549, 5.567], [-6.47, 3.718, 7.495], [3.255, 3.744, 7.522], [-3.268, 3.742, 7.516], [-1.628, 6.502, 7.49], [1.623, 6.562, 7.543], [0.016, 3.754, 7.492], [-1.644, 0.914, 7.496], [-1.624, 2.807, 8.05], [-1.621, 8.388, 8.07], [1.633, 2.788, 8.108], [0.005, 5.62, 8.146], [3.221, 5.6, 8.192], [-3.244, 5.597, 8.204], [-4.866, 2.818, 8.242], [-1.542, 2.751, 10.002], [-1.691, 8.324, 10.018], [1.598, 2.808, 10.061], [-0.023, 5.614, 10.13], [-3.187, 5.57, 10.184], [3.267, 5.625, 10.183], [-4.888, 2.862, 10.221], [-1.585, 0.935, 10.632], [0.009, 3.748, 10.617], [-1.613, 6.537, 10.788], [3.234, 3.684, 10.795], [-6.597, 3.747, 10.78], [-3.156, 3.676, 10.82], [1.606, 6.576, 10.833], [0.58, 1.109, 12.762], [-2.487, 3.271, 12.866], [3.129, 3.613, 12.956], [1.466, 6.571, 12.998], [0.294, 3.963, 13.064], [-1.667, 6.751, 13.147], [4.242, 6.101, 13.461], [-4.979, 3.734, 13.842], [0.219, 6.706, 15.631], [-2.007, 4.769, 15.273], [-6.855, 3.86, 15.978], [2.865, 5.705, 16.02], [-2.516, 7.584, 15.683], [-1.432, 1.998, 15.864], [0.683, 3.88, 15.82], [-4.672, 5.709, 15.981], [-4.061, 2.9, 16.346], [-0.903, 3.356, 18.412], [-5.776, 2.392, 18.683], [3.987, 4.34, 18.5], [-1.44, 6.131, 17.955], [1.823, 2.44, 18.541], [-3.056, 1.509, 18.681], [-0.33, 0.542, 18.426], [1.224, 5.22, 18.484], [-3.548, 4.375, 18.775], [-6.718, 3.66, 21.162], [3.003, 5.52, 21.156], [-1.845, 4.603, 21.095], [-2.386, 7.394, 20.977], [0.843, 3.665, 21.087], [-4.017, 2.719, 21.265], [-1.308, 1.788, 21.08], [0.295, 6.454, 21.121], [-4.546, 5.533, 21.236], [-1.395, 6.136, 23.658], [1.848, 2.39, 23.764], [-3.011, 1.466, 23.806], [-0.317, 0.516, 23.646], [1.303, 5.21, 23.747], [-3.548, 4.263, 23.868], [-0.849, 3.332, 23.628], [-5.715, 2.392, 23.814], [4.006, 4.269, 23.719]]}, "structure_relaxed_in_r2scan": {"lattice_angstrom": [[6.478, 5.61, 0.0], [-8.097, 2.805, 0.0], [-1.15, 1.339, 42.917]], "species": ["Au", "Au", "Au", "Au", "Au", "Au", "Au", "Au", "Au", "Sn", "Sn", "Sn", "Au", "Au", "Au", "Au", "Au", "Au", "Zn", "Zn", "Zn", "Zn", "Zn", "Zn", "O", "O", "O", "O", "Zn", "O", "O", "O", "Zn", "Zn", "Zn", "Zn", "Zn", "Zn", "Zn", "O", "O", "O", "O", "O", "O", "O", "Zn", "Zn", "Zn", "Zn", "Zn", "Zn", "Zn", "O", "O", "O", "O", "O", "O", "O", "Zn", "Zn", "Zn", "Zn", "Zn", "Zn", "Zn", "O", "O", "O", "O", "O", "O", "O", "Zn", "Zn", "Zn", "Zn", "Zn", "Zn", "Zn", "O", "O", "O", "O", "O", "O", "O", "Zn", "Zn", "Zn", "Zn", "Zn", "Zn", "Zn", "O", "O", "O", "O", "O", "O", "O", "Zn", "Zn", "Zn", "Zn", "Zn", "Zn", "Zn", "O", "O", "O", "O", "O", "O", "O", "Zn", "Zn", "Zn", "Zn", "Zn", "Zn", "Zn", "O", "O", "O", "O", "O", "O", "O", "Zn", "Zn", "Zn", "Zn", "Zn", "Zn", "Zn", "O", "O", "O", "O", "O", "O", "O", "Sn", "Sn", "Sn", "Sn", "Au", "Au", "Au", "Au", "Au", "Au", "Au", "Au", "Au", "Au", "Au", "Au", "Au", "Au", "Au", "Au", "Sn", "Sn", "Sn", "Au", "Au", "Au", "Au", "Au", "Au", "Au", "Au", "Au", "Au", "Au", "Au", "Au", "Au", "Au", "Sn", "Sn", "Sn", "Au", "Au", "Au"], "cartesian_positions_angstrom": [[-1.047, 7.84, -15.92], [0.015, 2.245, -16.244], [-5.359, 4.114, -16.134], [-2.696, 3.186, -15.941], [-3.231, 6.011, -16.229], [-0.484, 5.051, -16.169], [2.16, 4.104, -15.799], [1.632, 6.923, -16.245], [4.383, 5.971, -16.015], [-7.054, 4.305, -13.726], [-2.13, 5.28, -13.747], [2.64, 6.076, -13.712], [-4.345, 3.108, -13.408], [-2.965, 8.062, -12.978], [0.632, 4.356, -13.106], [-1.536, 2.527, -13.303], [-0.206, 7.213, -12.974], [-4.789, 5.827, -12.972], [-4.815, 2.826, -10.865], [1.694, 2.889, -10.794], [-1.55, 8.388, -10.78], [0.084, 5.626, -10.819], [-1.544, 2.839, -10.72], [-3.242, 5.661, -10.77], [-6.429, 3.786, -10.184], [-3.192, 3.769, -10.165], [-1.574, 6.505, -10.11], [0.07, 3.769, -10.084], [3.402, 5.635, -10.747], [1.741, 6.563, -10.174], [-1.504, 0.983, -10.06], [3.282, 3.805, -10.028], [-6.44, 3.756, -8.185], [-3.206, 3.755, -8.169], [0.048, 3.758, -8.108], [-1.576, 6.539, -8.131], [1.676, 6.56, -8.182], [-1.564, 0.952, -8.088], [3.274, 3.759, -8.062], [3.28, 5.64, -7.491], [-4.824, 2.819, -7.547], [-1.56, 8.415, -7.516], [1.653, 2.798, -7.498], [-3.196, 5.61, -7.502], [-1.588, 2.835, -7.509], [0.064, 5.634, -7.517], [-4.84, 2.811, -5.561], [-3.215, 5.609, -5.522], [-1.603, 2.818, -5.527], [0.029, 5.622, -5.535], [0.03, 0.002, -5.533], [1.637, 2.802, -5.518], [3.258, 5.625, -5.513], [-6.452, 3.739, -4.907], [3.259, 3.747, -4.91], [-3.227, 3.74, -4.908], [-1.596, 6.547, -4.909], [-1.588, 0.944, -4.911], [0.02, 3.751, -4.91], [1.64, 6.561, -4.907], [-6.478, 3.74, -2.929], [3.239, 3.74, -2.929], [-3.239, 3.74, -2.929], [-1.619, 6.545, -2.929], [-1.619, 0.935, -2.929], [0.0, 3.74, -2.929], [1.619, 6.545, -2.929], [-4.858, 2.805, -2.296], [-3.239, 5.61, -2.296], [-1.619, 2.805, -2.296], [0.0, 5.61, -2.296], [0.0, 0.0, -2.296], [1.619, 2.805, -2.296], [3.239, 5.61, -2.296], [-4.858, 2.805, -0.316], [-3.239, 5.61, -0.316], [-1.619, 2.805, -0.316], [0.0, 5.61, -0.316], [0.0, 0.0, -0.316], [1.619, 2.805, -0.316], [3.239, 5.61, -0.316], [-6.478, 3.74, 0.316], [3.239, 3.74, 0.316], [-3.239, 3.74, 0.316], [-1.619, 6.545, 0.316], [-1.619, 0.935, 0.316], [0.0, 3.74, 0.316], [1.619, 6.545, 0.316], [-6.478, 3.74, 2.296], [3.239, 3.74, 2.296], [-3.239, 3.74, 2.296], [-1.619, 6.545, 2.296], [-1.619, 0.935, 2.296], [0.0, 3.74, 2.296], [1.619, 6.545, 2.296], [-4.858, 2.805, 2.929], [-3.239, 5.61, 2.929], [-1.619, 2.805, 2.929], [0.0, 5.61, 2.929], [0.0, 0.0, 2.929], [1.619, 2.805, 2.929], [3.239, 5.61, 2.929], [-4.843, 2.789, 4.898], [-3.246, 5.606, 4.897], [-1.612, 2.819, 4.916], [0.028, 5.609, 4.916], [0.004, -0.004, 4.912], [1.636, 2.812, 4.917], [3.237, 5.609, 4.897], [-6.458, 3.733, 5.493], [3.256, 3.755, 5.552], [-3.246, 3.744, 5.535], [-1.616, 6.525, 5.489], [-1.625, 0.936, 5.498], [0.014, 3.74, 5.527], [1.643, 6.548, 5.572], [-6.429, 3.725, 7.462], [3.29, 3.78, 7.535], [-3.274, 3.752, 7.511], [-1.62, 6.47, 7.456], [1.672, 6.557, 7.564], [0.025, 3.742, 7.525], [-1.652, 0.926, 7.467], [-1.641, 2.799, 8.032], [-1.613, 8.391, 7.937], [1.676, 2.791, 8.043], [0.031, 5.634, 8.08], [3.27, 5.618, 8.282], [-3.231, 5.597, 8.199], [-4.855, 2.812, 8.236], [-1.587, 2.796, 9.991], [-1.615, 8.242, 9.843], [1.662, 2.829, 10.004], [-0.0, 5.605, 10.081], [-3.175, 5.555, 10.211], [3.347, 5.646, 10.305], [-4.899, 2.859, 10.233], [-1.406, 0.956, 10.707], [0.029, 3.732, 10.399], [-1.589, 6.527, 10.677], [3.258, 3.692, 10.831], [-6.615, 3.759, 10.668], [-3.179, 3.654, 10.848], [1.621, 6.566, 10.837], [0.133, 1.169, 12.369], [-2.707, 3.232, 12.985], [2.974, 3.559, 12.992], [1.195, 6.51, 12.959], [0.2, 3.854, 13.06], [-1.722, 7.052, 13.277], [3.835, 6.062, 13.701], [-5.245, 3.661, 13.899], [0.192, 6.95, 15.617], [-2.01, 4.929, 15.13], [-6.941, 4.067, 16.194], [2.703, 5.885, 16.315], [-2.62, 7.76, 15.83], [-1.546, 2.158, 15.774], [0.669, 4.022, 15.838], [-4.707, 5.824, 15.842], [-4.107, 3.131, 16.504], [-0.816, 3.477, 18.214], [-5.744, 2.482, 18.874], [4.1, 4.326, 18.343], [-1.297, 6.217, 17.903], [1.908, 2.523, 18.797], [-2.966, 1.587, 18.82], [-0.276, 0.658, 18.676], [1.359, 5.299, 18.872], [-3.392, 4.423, 18.984], [-6.915, 3.569, 21.453], [2.818, 5.452, 21.447], [-1.996, 4.545, 21.416], [-2.582, 7.316, 20.962], [0.653, 3.58, 21.211], [-4.153, 2.66, 21.365], [-1.474, 1.702, 21.287], [0.123, 6.408, 21.248], [-4.717, 5.468, 21.364], [-1.27, 6.147, 23.778], [1.925, 2.352, 23.897], [-2.888, 1.414, 23.984], [-0.209, 0.466, 24.253], [1.426, 5.135, 24.409], [-3.41, 4.228, 24.299], [-0.741, 3.316, 23.788], [-5.558, 2.342, 23.838], [4.106, 4.202, 23.768]]}}], "notes_on_the_results": {"notes": ["at electron barriers under 0.37 eV the Fermi level is inside r²SCAN's own conduction band, whose electrons may hold the barrier up"]}, "run_times": ["structure search with the learned potential PET-MAD, 3 runs (156 to 189 atoms): 1,107 to 1,205 s each on 16 vCPUs (AMD EPYC).", "r²SCAN relaxation in our DFT code, 3 runs (156 to 189 atoms): 400 to 1,020 s each on 16 vCPUs (AMD EPYC).", "r²SCAN single point in our DFT code (156 atoms): 2,457 s on 16 vCPUs (AMD EPYC).", "r²SCAN single point in our DFT code, 2 runs (188 to 189 atoms): 191 to 352 s each on 60 vCPUs (AMD EPYC, Intel Xeon)."]}